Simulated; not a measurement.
{"formula": "Y6Pt5Au", "space_group": "Cmmm", "property": "relaxed structure and formation energy", "method": {"name": "r²SCAN", "program": "our DFT code", "known_error": "On alloys and other crystals with few anions or none in our tests, it missed measured formation enthalpies by 0.05 eV per atom and volumes by 1.5% on average. Its competing phases and elements may have used any of our builds. Put on one zero, their energies agreed within 0.13 meV per atom in nine of ten, but about one magnetic run in fifty ended in another state."}, "notes": ["A learned potential took the relaxation's first steps, and DFT finished it. No distortion of lower symmetry was looked for, except any that an order of spins or orbitals brings, so the crystal may be unstable against one.", "The values with spin–orbit coupling rest on a further run, with no atom moved. All the others leave it out. In our tests on six compounds, our DFT code and VASP differed by 0.01 eV per atom on average in the coupling's effect on the formation energy.", "The hull is built from a list of measured and predicted phases of these elements, in the same method. Most of those were relaxed by a learned potential and then loosely by DFT, which in a few left the potential's cell as it was.", "In our tests the cohesive energies of 22 transition metals missed by 0.4 eV per atom on average, and a compound carries its elements' errors in proportion.", "The states at the Fermi level are averaged over about 0.1 eV.", "A label such as Y1 counts that element's sites, in the structure's order.", "The formation energy is relative to hcp Y (ferromagnetic in r²SCAN, unlike the real metal; the moments lower that metal by about 40 meV per Y atom), fcc Pt and fcc Au.", "Our list of phases has no other structure of this formula, so none was compared."], "values": {"formation_energy_eV_per_atom": -1.213, "energy_above_hull_meV_per_atom": 74, "cohesive_energy_eV_per_atom": 5.93, "band_gap_eV": 0.0, "states_at_fermi_level_per_eV_per_atom": 0.54, "unenhanced_sommerfeld_coefficient_mJ_per_K2_per_mol_of_atoms": 1.28, "density_g_per_cm3": 11.03, "volume_Å3_per_atom": 21.4, "magnetic_order": "none", "formation_energy_with_spin_orbit_eV_per_atom": -1.19, "band_gap_with_spin_orbit_eV": 0.0, "states_at_fermi_level_with_spin_orbit_per_eV_per_atom": 0.55, "dimensions_of_bonding": 3, "is_polar": false, "nearest_neighbours_Å": {"Y–Pt": 3.0, "Y–Au": 3.05}, "neighbours": {"Y1": "6 Pt (2 at 3.00, 2 at 3.01 and 2 at 3.03 Å), 2 Au at 3.05 Å and 6 Y (1 at 3.43, 4 at 3.52 and 1 at 3.58 Å)", "Y2": "7 Pt at 3.00 to 3.05 Å, 1 Au at 3.07 Å and 6 Y at 3.45 to 3.54 Å", "Pt1": "8 Y (4 at 3.01 and 4 at 3.05 Å), 4 Pt at 3.49 Å and 2 Au at 3.50 Å", "Pt2": "8 Y (4 at 3.00 and 4 at 3.02 Å) and 6 Pt (2 at 3.49, 2 at 3.50 and 2 at 3.51 Å)", "Pt3": "8 Y (4 at 3.03 and 4 at 3.04 Å), 2 Au at 3.48 Å and 4 Pt (2 at 3.50 and 2 at 3.53 Å)", "Au": "8 Y (4 at 3.05 and 4 at 3.07 Å) and 6 Pt (4 at 3.48 and 2 at 3.50 Å)"}, "lowest_mixture_of_other_formulas": [{"formula": "YPt", "space_group": "Pnma", "share_of_atoms": 0.667, "formation_energy_eV_per_atom": -1.351, "structure_is_from": "the Materials Project"}, {"formula": "Y2PtAu", "space_group": "P2_1/m", "share_of_atoms": 0.333, "formation_energy_eV_per_atom": -1.16, "structure_is_from": "Alexandria"}], "energy_above_that_mixture_meV_per_atom": 74}, "structure": {"cell": {"a": 4.944, "b": 14.831, "c": 7.004}, "sites": [["Y", "4k", 0, 0, 0.2447], ["Y", "8n", 0, 0.3311, 0.2475], ["Pt", "2b", 0.5, 0, 0], ["Pt", "4i", 0, 0.1662, 0], ["Pt", "4j", 0, 0.165, 0.5], ["Au", "2c", 0.5, 0, 0.5]], "relaxed_in": "r²SCAN", "before_relaxation": {"source": "a calculated one from the Alexandria database", "space_group": "Cmmm", "cell": {"a": 4.984, "b": 14.889, "c": 7.054}, "sites": [["Y", "4k", 0, 0, 0.2451], ["Y", "8n", 0, 0.3313, 0.2479], ["Pt", "2b", 0.5, 0, 0], ["Pt", "4i", 0, 0.1669, 0], ["Pt", "4j", 0, 0.1652, 0.5], ["Au", "2c", 0.5, 0, 0.5]]}}, "notes_on_the_results": {"notes": ["No lower state came from starting with parallel or opposed spins."]}, "run_times": {"relaxation_and_ground_state": ["The learned potential PET-MAD, first guess at the structure, which DFT may not use (12 atoms): 15 s on 4 vCPUs (AMD EPYC).", "Our DFT code, r²SCAN single point, 10 runs (12 atoms): from 15 s (144 k-points, light settings) to 47 s (144 k-points, spin-polarised, light settings) on 4 vCPUs (Intel Xeon), summing to 5.0 min.", "Our DFT code, r²SCAN single point (12 atoms, 360 k-points): 13 s on 16 vCPUs (Intel Xeon).", "Our DFT code, r²SCAN relaxation (12 atoms, 144 k-points, 4 steps): 20 s on 16 vCPUs (Intel Xeon).", "Our DFT code, r²SCAN single point with band energies (12 atoms, 200 k-points, bands at 190 k-points): 26 s on 16 vCPUs (Intel Xeon).", "Our DFT code, r²SCAN single point with density of states (12 atoms, 72 k-points, 576-point k-mesh for the density of states): 13 s on 16 vCPUs (Intel Xeon).", "Our DFT code, r²SCAN+SOC single point with density of states (12 atoms, 72 k-points, 576-point k-mesh for the density of states): 50 s on 16 vCPUs (Intel Xeon).", "Together these used 53 vCPU-minutes."]}}